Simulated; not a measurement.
{"formula": "Hf3Te", "space_group": "I-4", "property": "plasma frequency and Fermi velocity", "method": {"name": "r²SCAN", "program": "The DFT code and BoltzTraP2 26.3.1", "known_error": "In our tests on 28 metals, its plasma frequencies missed the measured ones by 13% in the median and were mostly too high, most of all in the magnets Fe and FeSn, at 1.7 and 2.6 times the measured."}, "notes": ["BoltzTraP2 interpolated the bands from 644 irreducible k-points. The sums over the Fermi surface are at 300 K, without spin–orbit coupling. The plasma frequency is Drude's, unscreened. All electrons are taken to have one mean free path λ, which isn't calculated. Correlations that make electrons heavier are left out."], "structure": {"cell": {"a": 11.215, "c": 5.596}, "sites": [["Hf", "8g", 0.0175, 0.1432, 0.2287], ["Hf", "8g", 0.0831, 0.6026, 0.0445], ["Hf", "8g", 0.1878, 0.7171, 0.4858], ["Te", "8g", 0.0306, 0.2118, 0.7273]], "relaxed_in": "r²SCAN", "starting_structure": "a calculated one from the Open Quantum Materials Database"}, "values": {"plasma_frequency_eV": 1.47, "rms_fermi_velocity_1e5_m_per_s": 1.8, "resistivity_times_mean_free_path_1e-16_ohm_m2": 44.4, "lowest_plasma_frequency_eV": 1.17, "highest_plasma_frequency_eV": 1.6, "resistivity_times_mean_free_path_along_best_axis_1e-16_ohm_m2": 38.0, "resistivity_times_mean_free_path_along_worst_axis_1e-16_ohm_m2": 67.0}, "ground_state": {"method": "r²SCAN", "program": "dft", "energy_above_hull_meV_per_atom": 41, "magnetic_order": "none"}, "notes_on_the_results": {"notes": ["The plasma frequency is 1.60 eV in the ab plane and 1.17 along c, with a root mean square of 1.47. On their own k-mesh, these sums have 0.56 states per eV and atom at the Fermi level.", "The resistivity times λ is 38.0 × 10⁻¹⁶ Ω m² in the ab plane and 67.0 along c, with a harmonic mean of 44.4."]}, "run_times": {"this_property": ["r²SCAN single point with band energies, 6 runs (16 atoms, 160 k-points): from 1.9 min (bands at 50 k-points) to 16 min (bands at 320 k-points) on 4 vCPUs, summing to 39 min.", "r²SCAN single point with band energies (16 atoms, 160 k-points, bands at 644 k-points): 9 s on one H100 GPU.", "BoltzTraP2, band interpolation and Boltzmann transport, 4 runs (16 atoms, 6 bands): from 3 s (50 irreducible k-points) to 4 s (644 irreducible k-points) on 4 vCPUs (Intel Xeon), summing to 14 s.", "Together these used 2.6 vCPU-hours and 9 s of an H100."]}}